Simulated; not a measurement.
{"formula": "V(PO4)Cl", "space_group": "C2/c", "property": "electric field gradients and quadrupole couplings", "method": {"name": "r²SCAN+U (U = 1 eV on V)", "program": "dft", "known_error": "In our tests on 74 crystals, none a known magnet or with a U, 83 quadrupole couplings lay typically 10% from the measured ones, but small ones can be far off, and in four salts with nearly degenerate d orbitals Fe's Mössbauer splittings were mostly 1.6 to 3 times too large."}, "notes": ["The gradients are for atoms at rest. Vzz is the tensor's principal value of largest size. A coupling is the size of eQVzz/h, for the isotope's tabulated quadrupole moment Q (Stone, IAEA, INDC(NDS)-0833, 2021). A site's number counts its element's sites in the structure's order.", "The gradients are those of the magnetic state, whose order, uneven filling of the orbitals or slight distortion can give a site a gradient or an asymmetry that the structure's symmetry forbids. Where it makes a site's atoms differ, the largest is given. An NQR line leaves out the hyperfine field of that order, which would split it.", "The remaining notes are on the crystal's structure and ground state.", "r²SCAN+U can choose the wrong magnetic order, or give one to a crystal that really has none.", "A U can give moments to a compound with one d electron that really has none, as it does the metal SrVO₃, and VO₂, whose ions really pair."], "caution": "Some of these results are doubtful; see the notes after them.", "values": {"sites": {"V": {"Vzz_1e21_V_per_m2": -4.27, "asymmetry": 0.86, "isotope": "51V", "quadrupole_coupling_size_MHz": 5.37, "highest_NQR_line_MHz": 1.06}, "P": {"Vzz_1e21_V_per_m2": -2.89, "asymmetry": 0.99}, "O1": {"Vzz_1e21_V_per_m2": 10.4, "asymmetry": 0.03, "isotope": "17O", "quadrupole_coupling_size_MHz": 6.43, "highest_NQR_line_MHz": 1.93}, "O2": {"Vzz_1e21_V_per_m2": 9.04, "asymmetry": 0.3, "isotope": "17O", "quadrupole_coupling_size_MHz": 5.59, "highest_NQR_line_MHz": 1.65}, "Cl": {"Vzz_1e21_V_per_m2": 14.3, "asymmetry": 0.98, "isotope": "35Cl", "quadrupole_coupling_size_MHz": 28.2, "highest_NQR_line_MHz": 16.2}}}, "structure": {"cell": {"a": 7.331, "b": 7.47, "c": 7.607, "beta": 112.71}, "sites": [["V", "4c", 0.25, 0.25, 0], ["P", "4e", 0, 0.0864, 0.25], ["O", "8f", 0.0614, 0.2008, 0.1183], ["O", "8f", 0.1719, 0.0412, 0.8672], ["Cl", "4e", 0, 0.5924, 0.25]], "relaxed_in": "r²SCAN+U (U = 1 eV on V)", "starting_structure": "a calculated one, made by putting other elements into a structure from the Materials Project or the Crystallography Open Database and relaxing it with the learned potential PET-OMat"}, "ground_state": {"method": "r²SCAN+U", "program": "dft", "energy_above_hull_meV_per_atom": 33, "magnetic_order": "antiferromagnetic"}, "notes_on_the_results": {"notes": ["By Löwdin's projections, Cl's p orbital along the axis of Vzz holds 1.65 electrons, and the two across it 1.86 each on average. These counts move charge from anions to cations, so they compare only between sites with like neighbours, and to about 0.03 electron. In our tests such counts followed large changes of a gradient, but not always those of about 10%.", "Where the asymmetry is near 1, Vzz's sign and axis say little.", "The remaining notes are on the crystal's structure and ground state.", "The electrons with a U may settle in several states, and this is the lowest that a search found in this cell."]}, "run_times": {"this_property": ["r²SCAN+U single point with electric field gradients (28 atoms, 120 k-points, spin-polarised): 47 s on 16 vCPUs (Intel Xeon).", "r²SCAN+U single point (28 atoms, 120 k-points, spin-polarised): 48 s on 16 vCPUs (Intel Xeon).", "Together these used 25 vCPU-minutes."]}}